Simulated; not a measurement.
{"formula": "Y2Rh3PdIn2", "space_group": "P3m1", "property": "orbital make-up of the electronic states", "method": {"name": "r²SCAN, with Löwdin's projections of the states", "program": "our DFT code", "known_error": "In our tests on 61 crystals, our DFT code and VASP agreed within 0.05 eV on a centre and 1 point on a share nine times in ten, but another choice of orbitals often changes a share by 10 to 60% of itself, and typically moves a centre by 0.1 eV, or by 0.3 for an early metal's d and 0.7 for a metal's p."}, "notes": ["Our DFT code projects the states on free atoms' orbitals, made orthogonal by Löwdin's method, and our own script averages over energy, so counts and shares are approximate.", "A shell's centre is the mean energy of the middle 80% of its filled states, over all its element's atoms, and its marks are the means around their 10% and 90% points. Its count includes its share of the bonds, so a formally empty shell has one too.", "Energies are from the Fermi level, and states are counted down to −12 eV, or −17 for Y 4d, In 5s and In 5p. A shell may have gaps between its marks, so its centre is a mean and needn't be a level. Weight in a distant band can pull a mark far out, and the centre too.", "Densities of states are of both spins, and are converged to about 5%, except beside narrow peaks and in dips. Those at the Fermi level are averaged over about 0.1 eV, so beside a steep edge they take in its tail.", "The rest of the states lies in shells that aren't named, such as most elements' outer s, or in no orbital, as between the atoms. Most metals' empty p shells aren't projected on, so their neighbours' counts and shares take in part of that weight.", "The d shell of Y is wide enough to take in part of the neighbours' states, so its weight in the filled states and at the Fermi level can be too high.", "These states are calculated without spin–orbit coupling, which would split In 5p."], "values": {"filled_shells": {"Y 4d": {"electrons_per_atom": 1.9, "centre_eV": -2.38, "lower_mark_eV": -5.3, "upper_mark_eV": -0.4}, "Rh 4d": {"electrons_per_atom": 8.5, "centre_eV": -2.0, "lower_mark_eV": -3.6, "upper_mark_eV": -0.7}, "Pd 4d": {"electrons_per_atom": 9.3, "centre_eV": -3.12, "lower_mark_eV": -4.1, "upper_mark_eV": -1.5}, "In 5s": {"electrons_per_atom": 1.2, "centre_eV": -6.08, "lower_mark_eV": -7.3, "upper_mark_eV": -1.5}, "In 5p": {"electrons_per_atom": 2.0, "centre_eV": -2.96, "lower_mark_eV": -4.5, "upper_mark_eV": -0.7}}, "states_at_the_fermi_level_per_eV_per_atom": 0.54, "mean_states_per_eV_per_atom_in_ranges_from_the_fermi_level": {"−1.5 to 0 eV": 1.05, "−0.3 to 0 eV": 0.53, "0 to 0.3 eV": 0.53, "0 to 1.5 eV": 0.5}, "shares_at_the_fermi_level_percent": {"Rh 4d": 33, "Y 4d": 26, "In 5p": 20, "Pd 4d": 3, "In 5s": 2, "the rest": 16}, "states_at_the_fermi_level_per_eV_per_atom_of_its_element": {"Y 4d": 0.57, "Rh 4d": 0.48, "Pd 4d": 0.14, "In 5s": 0.053, "In 5p": 0.43}}, "structure": {"cell": {"a": 4.516, "c": 8.849}, "sites": [["Y", "1a", 0, 0, 0], ["Y", "1b", "1/3", "2/3", 0.4895], ["Rh", "1a", 0, 0, 0.3327], ["Rh", "1a", 0, 0, 0.6592], ["Rh", "1b", "1/3", "2/3", 0.1598], ["Pd", "1b", "1/3", "2/3", 0.8307], ["In", "1c", "2/3", "1/3", 0.2433], ["In", "1c", "2/3", "1/3", 0.7368]], "relaxed_in": "r²SCAN", "starting_structure": "a calculated one from the Open Quantum Materials Database"}, "ground_state": {"method": "r²SCAN", "program": "our DFT code", "energy_above_hull_meV_per_atom": 89, "magnetic_order": "none"}, "notes_on_the_results": {"notes": ["Within 1.5 eV of the Fermi level the density of states, per eV and atom and averaged over about 0.1 eV, is highest (1.61) at −1.25 eV. It stays above half of that from −2.98 to −0.43 eV, which reaches beyond those 1.5 eV. Within 1.5 eV of the Fermi level it is lowest (0.25) at +1.40 eV."]}, "run_times": {"this_property": ["Our DFT code, r²SCAN single point with density of states (8 atoms, 324 k-points, 2,312-point k-mesh for the density of states): 27 s on 16 vCPUs (AMD EPYC)."]}}